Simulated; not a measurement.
{"formula": "GdAu", "space_group": "Pm-3m", "property": "Bader charges", "method": {"name": "r²SCAN, with Bader's analysis of the density", "program": "our DFT code", "known_error": "In our tests on over 100 crystals, our DFT code's and VASP's mean charges of an element differed by 0.01 e in the median, and by about 0.3 e at most, in perchlorates, where our DFT code's match a calculation with all the electrons."}, "notes": ["A Bader charge is not an oxidation state: in a salt it's usually smaller, and in an alloy it also counts how the atoms share the space.", "Our own script averages the atoms' charges, and gives any maximum of the density on a bond between two like atoms of a non-metal or metalloid to those atoms.", "Electrons between the atoms, as in an electride, count as an atom's unless the density has a maximum there.", "The values leave out spin–orbit coupling.", "The remaining notes are on the crystal's structure and ground state.", "A real form can lie above another if it is made at high pressure or temperature. DFT can also misrank two forms, as r²SCAN puts rutile above anatase, and hcp Co above bcc.", "r²SCAN can choose the wrong magnetic order in a metal."], "caution": "The crystal's structure or ground state is in some doubt; see the notes after the results.", "values": {"mean_charges_e": {"Gd": 1.57, "Au": -1.57}, "mean_basin_volumes_Å3": {"Gd": 18.0, "Au": 29.4}}, "structure": {"cell": {"a": 3.62}, "sites": [["Gd", "1a", 0, 0, 0], ["Au", "1b", 0.5, 0.5, 0.5]], "relaxed_in": "r²SCAN", "starting_structure": "a measured one from the Crystallography Open Database"}, "ground_state": {"method": "r²SCAN", "program": "our DFT code", "energy_above_hull_meV_per_atom": 38, "magnetic_order": "antiferromagnetic"}, "notes_on_the_results": {"notes": ["The remaining notes are on the crystal's structure and ground state.", "The crystal lies 38 meV per atom above another structure of this formula, one built by analogy with a form of TbAu, in space group Cmcm.", "In its magnetic order, a distortion strains the crystal by up to 0.9%, which is averaged out in the structure that is given."]}, "run_times": {"this_property": ["Our DFT code, r²SCAN single point with Bader charges (4 atoms, 2,106 k-points, spin-polarised): 48 s on 4 vCPUs (AMD EPYC)."]}}